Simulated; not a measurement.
{"formula": "GeSeS", "space_group": "Pmm2", "property": "spin–orbit splittings at the band edges", "method": {"name": "r²SCAN with spin–orbit coupling", "program": "dft", "known_error": "In our tests on 11 semiconductors with no atom heavier than tellurium, r²SCAN's split-off energies were typically 5% under the measured ones (in Carrier and Wei, arXiv:cond-mat/0403409), while its gaps are usually too narrow, and its spin splittings have had only one test against measurement (Sakano et al., arXiv:1205.3005)."}, "notes": ["The bands, and so the gap, were made self-consistent with spin–orbit coupling, with no atom moved.", "Coordinates of k are in the reciprocal axes of the conventional cell."], "caution": "Some of these results are doubtful; see the notes after them.", "values": {"r²SCAN_gap_without_the_coupling_eV": 0.29, "r²SCAN_gap_with_the_coupling_eV": 0.31, "valence_top_at": "near k = (0, 0.5, 0.5)", "conduction_bottom_at": "near k = (0, 0.5, 0.5)", "valence_spin_splitting_meV": 2, "valence_spin_splitting_coefficient_α_eV_Å": 0.08, "conduction_spin_splitting_meV": 1, "conduction_spin_splitting_coefficient_α_eV_Å": 0.09}, "structure": {"cell": {"a": 3.516, "b": 3.622, "c": 5.722}, "sites": [["Ge", "1a", 0, 0, 0], ["Se", "1b", 0, 0.5, 0.265], ["S", "1c", 0.5, 0, 0.7538]], "relaxed_in": "r²SCAN+rVV10", "starting_structure": "a calculated one from the Alexandria database"}, "ground_state": {"method": "r²SCAN+rVV10", "program": "dft", "energy_above_hull_meV_per_atom": 50, "magnetic_order": "none"}, "notes_on_the_results": {"notes": ["r²SCAN's gap with the coupling, 0.31 eV, is well under HSE06's with spin–orbit coupling, 0.92, which can make the spin splittings many times too large.", "Without the coupling, neither edge is a threefold level that lies clear of the other bands, so no split-off energy is given.", "Spins at the valence edge: the band's two branches lie 1.9 meV apart. The edge lies 0.017 Å⁻¹ from the zone-boundary point k = (0, 0.5, 0.5), where time reversal makes them meet, and under 1 meV higher than the band there. Near that point they part by 2αk, with a linear coefficient α of 0.08 eV Å along [0 1 0], under 0.05 along [1 0 0], and next to nothing at right angles to both. The spins circle round the point at right angles to k, in Rashba's pattern. Their component along any one axis makes up at most 82% of their squared length, with each direction of k weighted by its splitting squared. Rashba's pattern makes up 89% of the spins' squared length, with the same weights.", "Spins at the conduction edge: the band's two branches lie 1.1 meV apart. The edge lies 0.006 Å⁻¹ from the zone-boundary point k = (0, 0.5, 0.5), where time reversal makes them meet, and under 1 meV lower than the band there. Near that point they part by 2αk, with a linear coefficient α of 0.09 eV Å along [0 1 0], 0.05 along [1 0 0], and next to nothing at right angles to both. The spins circle round the point at right angles to k, in Rashba's pattern. Their component along any one axis makes up at most 75% of their squared length, with each direction of k weighted by its splitting squared. Rashba's pattern makes up 93% of the spins' squared length, with the same weights.", "The remaining notes are on the crystal's structure and ground state.", "The crystal's relaxation began in space group P1 with 3 atoms in the primitive cell, and ended within 0.03 Å of the higher symmetry of space group Pmm2.", "In r²SCAN+rVV10, a gap as narrow as this crystal's is often half the real one, or less."]}, "run_times": {"this_property": ["r²SCAN single point, 2 runs (3 atoms): 5 s (120 k-points) and 9 s (480 k-points) on 4 vCPUs (AMD EPYC).", "r²SCAN single point with band energies, 3 runs (3 atoms, 294 k-points): from 12 s (bands at 22 k-points) to 16 s (bands at 463 k-points) on 4 vCPUs (AMD EPYC), summing to 40 s.", "r²SCAN+SOC single point with band energies (3 atoms, 192 k-points, with a search for the band edges over many further k-points): 30 s on 4 vCPUs (AMD EPYC).", "Together these used 5.6 vCPU-minutes."]}}